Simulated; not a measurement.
{"formula": "GaS", "space_group": "P6_3/mmc", "property": "lattice thermal conductivity", "of": {"temperature_K": 600}, "method": {"name": "the phonons' Boltzmann equation with three-phonon, four-phonon and isotope scattering, and wave-like tunnelling between branches, on forces from r²SCAN+rVV10", "program": "The DFT code, phono3py 4.13 and FourPhonon 1.3, with our own scripts for the force constants", "known_error": "In our test of r²SCAN+rVV10 near 300 K on 14 crystals of layers or chains, and none of molecules, it was typically a factor of 1.4 from the measured value, and mostly too high."}, "notes": ["The conductivity is a mean over directions, for the perfect lattice as it is at 0 K, whether or not that survives to this temperature.", "The force constants were fitted to the forces in 78 randomly displaced supercells, with Born charges found by perturbation theory with r²SCAN.", "Across weak bonds the value is the least sure: in three layered crystals, other random supercells moved it by 11 to 24%, and the ratio of the best direction to the worst by up to 37%.", "The strongest bonds set the cubic forces' share, which says little of a loosely held atom.", "The carriers' medians are weighted by the heat that each mode carries, and that of the free path needn't be the product of the other two. These medians follow whichever modes still carry the heat, so more scattering can raise them.", "The carriers' speed along a direction is only its part that way, and the figures that name no direction are of the mean.", "Branches are counted from the lowest at each wavevector.", "The phonons' mesh has 1,445 wavevectors, and a listed mode's share of the heat is that of all its equivalent wavevectors together. The modes nearest Γ also stand for the longer waves that the mesh misses, so their shares, and those of the lowest frequencies, depend on the mesh. The four-phonon rates are sampled at random, so the lifetime and share of a mode that is scattered mostly that way can be far off.", "Tunnelling between branches is in the conductivity, and is left out of the shares of the heat and of the medians. Tunnelling isn't calculated again for any figure in grains, with one isotope or without four-phonon scattering.", "The grains' walls are taken to scatter every phonon.", "Wavevectors q are in the reciprocal axes of the conventional cell.", "The remaining notes are on the crystal's structure and ground state.", "The gap in r²SCAN+rVV10 is typically 20 to 30% too narrow, by our tests."], "values": {"conductivity_W_per_m_K": 12, "conductivity_by_axis_W_per_m_K": {"a": 17, "b": 17, "c": 1.1}, "isotopically_pure_conductivity_W_per_m_K": 12, "conductivity_in_100_nm_grains_W_per_m_K": 7.1, "lattice_thermal_diffusivity_mm2_per_s": 6.2, "isochoric_heat_capacity_MJ_per_m3_K": 1.87, "heat_carriers": {"median_free_path_nm": 61, "median_speed_km_per_s": 2.6, "median_lifetime_ps": 18, "percent_of_heat_capacity_that_carries_half_the_heat": 2.6}, "heat_carriers_along_the_best_direction": {"median_speed_km_per_s": 2.2, "median_lifetime_ps": 18, "percent_of_heat_capacity_that_carries_half_the_heat": 1.7}, "heat_carriers_along_the_worst_direction": {"median_speed_km_per_s": 1.2, "median_lifetime_ps": 33, "percent_of_heat_capacity_that_carries_half_the_heat": 0.18}, "frequency_below_which_heat_is_carried_cm-1": {"50%": 70, "90%": 130}, "percent_of_heat_by_frequency_cm-1": {"0 to 20": 3, "20 to 40": 22, "40 to 60": 16, "60 to 80": 16, "80 to 100": 17, "100 to 120": 10, "120 to 140": 9, "140 to 160": 4, "over 160": 3}, "percent_of_heat_by_branch": {"1": 12, "2": 12, "3": 11, "4": 16, "5": 14, "6": 11, "7 to 24": 25}, "modes_that_carry_the_most_heat": [{"branch": 4, "at": "q = (1/17, 0, 1/5)", "equivalent_wavevectors": 12, "frequency_cm-1": 36, "speed_km_per_s": 5.2, "lifetime_ps": 49, "percent_of_heat": 4.0}, {"branch": 4, "at": "q = (1/17, 0, 0)", "equivalent_wavevectors": 6, "frequency_cm-1": 35, "speed_km_per_s": 5.4, "lifetime_ps": 63, "percent_of_heat": 3.2}, {"branch": 2, "at": "q = (1/17, 0, 1/5)", "equivalent_wavevectors": 12, "frequency_cm-1": 22, "speed_km_per_s": 3.1, "lifetime_ps": 79, "percent_of_heat": 2.3}, {"branch": 2, "at": "q = (1/17, 0, 0)", "equivalent_wavevectors": 6, "frequency_cm-1": 21, "speed_km_per_s": 3.2, "lifetime_ps": 120, "percent_of_heat": 2.1}, {"branch": 5, "at": "q = (1/17, 0, 2/5)", "equivalent_wavevectors": 12, "frequency_cm-1": 38, "speed_km_per_s": 4.9, "lifetime_ps": 31, "percent_of_heat": 1.9}, {"branch": 5, "at": "q = (2/17, 0, 1/5)", "equivalent_wavevectors": 12, "frequency_cm-1": 67, "speed_km_per_s": 4.6, "lifetime_ps": 23, "percent_of_heat": 1.1}, {"branch": 1, "at": "q = (1/17, 0, 1/5)", "equivalent_wavevectors": 12, "frequency_cm-1": 17, "speed_km_per_s": 2.2, "lifetime_ps": 63, "percent_of_heat": 1.1}, {"branch": 6, "at": "q = (2/17, 1/17, 1/5)", "equivalent_wavevectors": 24, "frequency_cm-1": 84, "speed_km_per_s": 3.6, "lifetime_ps": 17, "percent_of_heat": 1.1}], "heat_capacity_weighted_anharmonic_linewidth_percent_of_frequency": 1.3, "cubic_forces_at_classical_thermal_displacements_percent_of_harmonic": 23, "four_phonon_percent_of_heat_carrying_phonons_scattering": 20, "tunnelling_percent_of_conductivity": 1}, "structure": {"cell": {"a": 3.581, "c": 15.507}, "sites": [["Ga", "4e", 0, 0, 0.1714], ["S", "4f", "1/3", "2/3", 0.1024]], "relaxed_in": "r²SCAN+rVV10", "starting_structure": "a calculated one from the Materials Project"}, "ground_state": {"method": "r²SCAN+rVV10", "program": "dft", "energy_above_hull_meV_per_atom": 0, "magnetic_order": "none"}, "notes_on_the_results": {"notes": ["The conductivity would be 33% higher without four-phonon scattering, and 13% lower in the relaxation-time approximation.", "Our own correction for the longest sound waves, which phono3py's mesh samples poorly, gives 7% of the conductivity.", "A separate calculation of its harmonic spectrum, by frozen waves, found no imaginary mode at its own wavevectors."]}, "run_times": {"this_property": ["Drawing of randomly displaced supercells: 1 s on 4 vCPUs (Intel Xeon).", "r²SCAN+rVV10 single point, 56 runs: from 9 s (24 atoms, 20 k-points) to 60 s (40 atoms, 6 k-points) on 16 vCPUs, summing to 23 min.", "r²SCAN+rVV10 single point, 26 runs: from 28 s (24 atoms, 10 k-points) to 90 s (40 atoms, 5 k-points) on 4 vCPUs, summing to 23 min.", "r²SCAN DFPT permittivity and Born charges with their ground state (8 atoms, 128 k-points, 128-point k-mesh for the field's response in a reduced basis): 77 s on 16 vCPUs (AMD EPYC).", "phono3py and FourPhonon, phonon Boltzmann transport with three-phonon scattering and randomly sampled four-phonon processes, after a fit of force constants to given forces (8 atoms, 1,445 three-phonon q-points): 2.4 min on 16 vCPUs (Intel Xeon).", "Together these used 8.7 vCPU-hours."]}}